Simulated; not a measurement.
{"molecule": "HfCl(NMe2)", "what": "How chloro(dimethylamido)hafnium ionises, takes up an electron and breaks into ions, in the gas", "formula": "C2H6ClHfN", "ligands": {"NMe2": "dimethylamido"}, "about": "Each species is calculated as one molecule in vacuum, in its lowest form found. Molecules are chosen to fill series, and some have never been made.", "series": ["The ions of MCl(NMe2), in the gas", "The ions of Hf(NMe2)X, in the gas", "The ions of HfClX, in the gas", "The ions of HfClₙ(NMe2), in the gas", "The ions of HfCl₂₋ₙ(NMe2)ₙ, in the gas", "The ions of HfCl(NMe2)ₙ, in the gas", "Ions by the loss of Cl from MCl(NMe2), in the gas", "Ions by the loss of X from Hf(NMe2)X, in the gas", "Ions by the loss of Cl from HfClX, in the gas", "Ions by the loss of Cl from HfClₙ(NMe2), in the gas", "Ions by the loss of Cl from HfCl(NMe2)ₙ, in the gas", "Ions by the loss of NMe2 from MCl(NMe2), in the gas", "Ions by the loss of NMe2 from Hf(NMe2)X, in the gas", "Ions by the loss of X from HfClX, in the gas", "Ions by the loss of NMe2 from HfClₙ(NMe2), in the gas", "Ions by the loss of NMe2 from HfCl(NMe2)ₙ, in the gas"], "method": {"program": "PySCF 2.15.1, with density fitting. Our own code converges most of its orbitals, by direct minimisation, moves the atoms, and does some of its sums in a faster order.", "structures": "Relaxed in ωB97X-D3(BJ) and def2-TZVP (def2-SVP on C and H past 12 atoms), with core potentials beyond Kr, and with diffuse s and p functions for an anion. Differences of its forces gave the harmonic vibrations. Hirshfeld's charges and spins rest on spherical, spin-restricted Hartree–Fock atoms in their ground configurations, with fractional fillings.", "search": "A neutral's shapes, conformers and spins were searched with the learned potential OrbMol-v2, and then with DFT. Each ion was relaxed in its likely spins, first in def2-SVP, from the neutral's structure, from forms that the potential proposed and, with up to 8 atoms, from stretched and bent ones. NMe2⁺ also started with a hydrogen moved on to the radical's N, O or S. An ion is given in the lowest form that any start reached, even if its bonds changed. Other isomers weren't searched for, and may lie lower.", "energies": "Differences of single points on those structures, with all electrons and scalar relativity (X2C), in x2c-TZVPPall with diffuse s, p and d functions (on H, x2c-TZVPall with a diffuse s). Each electronic state is the lowest found in ωB97X-D3(BJ), and the other methods start from it. Open shells are unrestricted, and so is a singlet where that was found to lower it. The main method is ωB97M-V, whose VV10 term is added after convergence, and B2GP-PLYP is a double hybrid. Each species has the spin that is lowest in ωB97M-V, unless all three other functionals put another lower. PBE0, and r²SCAN more so, tend to spread a hole or an extra electron too widely, which makes such ions too stable. An anion counts only if it holds its electron, in ωB97M-V and at its own structure, since the energy of one that doesn't depends on the basis.", "CCSD(T)": "On BHandHLYP's determinant of the same state, in x2c-QZVPPall with diffuse s to f functions (on H, x2c-TZVPPall with diffuse s and p). The empty orbitals are cut to the natural ones with fillings over about 10⁻⁴, and MP2 adds the rest. The valence is correlated, with the outer core of groups 1 to 12 and the filled d shell of groups 13 and 14. It isn't extrapolated to a complete basis.", "shared_terms": "Every method's value includes the same spin–orbit shift, from two-component X2C with Boettger's screening, in a split-valence basis, with 30% exact and 70% non-collinear Slater exchange, whose spin part is scaled where a transition metal's spin would otherwise change. In tests that scaling itself lowered a state by up to 0.14 eV (2% of an ionisation energy), and which states had it isn't recorded. The shift can also miss much of a degenerate level's lowering, which matters most in small radicals of heavy metals. Adiabatic values and thresholds are for 0 K, with the same unscaled zero-point energies. Vertical ones have none. An affinity is positive where the anion lies below the neutral.", "neutrals_whose_search_was_refined_in_PBE0-D3(BJ)_in_dft": ["Hf(NMe2)", "HfCl", "NMe2"]}, "checks_against_measurements": ["On 24 measured vertical ionisation energies of transition metals' compounds (d⁰ and d¹⁰ halides and oxides, metallocenes and two carbonyls), ωB97M-V is off by a mean of 0.22 eV (2.3%), which passes the limit of 5% that was set beforehand, as do its trends. It had no case like this one, so this counts as unchecked.", "On 23 measured adiabatic ionisation energies of transition metals' compounds (small oxides, carbonyls, Cp compounds and three monofluorides), ωB97M-V is off by a mean of 0.22 eV (2.9%), which passes the limit of 5% that was set beforehand, as do its trends. It had no case like this one, so this counts as unchecked.", "On 36 measured adiabatic electron affinities of transition metals' compounds (mostly oxides and carbonyls, with only two halides), ωB97M-V is off by a mean of 0.20 eV (9.8%), which passes the limit of 12% that was set beforehand, as do its trends. It had no case like this one, so this counts as unchecked.", "On 14 measured vertical detachment energies (two thirds of them of metal halides' closed-shell anions), ωB97M-V is off by a mean of 0.13 eV (2.7%), but that is too few to judge. It gave no value for 1 more. Its mean signed error is -2.0%, and its largest is 0.22 eV. Its differences between related molecules are 17% off, and 5 of the 5 that are clearly not zero have the right sign. The other methods' mean errors are PBE0-D3(BJ) 11.1% on 14, r²SCAN-D4 15.0% on 14, B2GP-PLYP-D3(BJ) 5.4% on 14, CCSD(T) 1.2% on 14.", "On 16 measured thresholds of dissociative ionisation (of halomethanes, three hydrides and three carbonyls), ωB97M-V is off by a mean of 0.25 eV (2.1%), which passes the limit of 3% that was set beforehand, as do its trends. It had no case like this one, so this counts as unchecked.", "Vertical affinities and the other thresholds have no check of their own."], "check_of_the_search": "120 of these molecules, of up to 25 atoms, were drawn at random and calculated again from other starts, with twice the search. Of 63 main-group ones, 59 kept their ionisation energies and adiabatic affinity within 0.05 eV (about 0.5% of an ionisation energy), and in 1 a value changed by over 0.2 eV or only one search found the ion. Of 57 with a transition metal, 54 kept their ionisation energies and adiabatic affinity within 0.05 eV (about 0.5% of an ionisation energy), and in none a value changed by over 0.2 eV or only one search found the ion.", "check_in_a_second_code": "Psi4 1.11 repeated ωB97M-V's single points for 56 small molecules drawn at random, from its own first guess and with no search for the electronic state. Of 99 adiabatic ionisation energies and affinities, 88 agree within 0.02 eV (about 0.2% of an ionisation energy, or 1% of an affinity), and 9 differ by over 0.1 eV. In 8 of those Psi4's total energies are the higher, as they would be if it stopped in a higher state. The median difference is 0.3 meV. ", "doubts": ["Some of these results are doubtful; see the notes after them."], "ionisation": {"vertical_ionisation_energy": {"eV": {"ωB97M-V": 6.94, "PBE0-D3(BJ)": 6.66, "r²SCAN-D4": 6.73, "B2GP-PLYP-D3(BJ)": 6.76, "CCSD(T)": 6.97}, "agreement": "They agree on its sign, and span 0.31 eV (4% of ωB97M-V's).", "of_which_eV": {"spin–orbit": 0.06}}, "adiabatic_ionisation_energy": {"eV": {"ωB97M-V": 6.64, "PBE0-D3(BJ)": 6.35, "r²SCAN-D4": 6.34, "B2GP-PLYP-D3(BJ)": 6.48, "CCSD(T)": 6.71}, "agreement": "They agree on its sign, and span 0.37 eV (6% of ωB97M-V's).", "of_which_eV": {"zero-point": 0.02, "spin–orbit": 0.04}}, "the_ion's_relaxation_from_the_neutral's_structure_in_ωB97M-V_eV": -0.29, "the_orbital_that_is_emptied_in_ωB97M-V": {"percent_on": {"Hf 6s": 60, "Hf 5d": 33, "beyond the free atoms' filled and partly filled shells": 5}, "rms_radius_Å": 1.8, "without_that_electron_it_is_a": "doublet"}}, "attachment": {"adiabatic_electron_affinity": {"eV": {"ωB97M-V": 0.55, "PBE0-D3(BJ)": 0.66, "r²SCAN-D4": 0.6, "B2GP-PLYP-D3(BJ)": 0.56, "CCSD(T)": 0.54}, "agreement": "They agree on its sign, and span 0.12 eV (22% of ωB97M-V's).", "of_which_eV": {"zero-point": 0.05, "spin–orbit": 0.04}}, "anion's_vertical_detachment_energy": {"eV": {"ωB97M-V": 0.73, "PBE0-D3(BJ)": 0.81, "r²SCAN-D4": 0.8, "B2GP-PLYP-D3(BJ)": 0.76, "CCSD(T)": 0.72}, "agreement": "They agree on its sign, and span 0.09 eV (12% of ωB97M-V's).", "of_which_eV": {"spin–orbit": 0.05}}, "the_ion's_relaxation_from_the_neutral's_structure_in_ωB97M-V_eV": -0.15, "the_extra_electron's_orbital_in_the_relaxed_anion_in_ωB97M-V": {"percent_on": {"Hf 5d": 92, "beyond the free atoms' filled and partly filled shells": 7}, "rms_radius_Å": 1.6, "without_that_electron_it_is_a": "singlet"}}, "breaking": {"a_threshold_is": "The least energy that an electron has to bring, for two parts at rest in their lowest forms. An ion can appear later than that, since no barrier or rate of breaking is calculated, and attachment happens only at the molecule's resonances, which aren't calculated either. A negative threshold means that the step gives out energy. To break a bond into neutrals or an ion pair, an electron usually has to excite the molecule first, which can take several eV more than the energy given. Only the breaks that are listed were calculated, and another, such as one within a ligand or the loss of H2 or HX, may need less.", "breaks": [{"parts": [{"species": "Hf(NMe2)", "name": "(dimethylamido)hafnium", "spins": {"Hf(NMe2)": "doublet", "Hf(NMe2)⁺": "singlet"}, "in_ωB97M-V_eV": {"adiabatic ionisation energy": 5.9}, "notes": ["The lowest form found of Hf(NMe2)⁻ doesn't hold its electron in ωB97M-V."]}, {"species": "Cl", "name": "chlorine atom", "spins": {"Cl": "doublet", "Cl⁺": "triplet", "Cl⁻": "singlet"}, "in_ωB97M-V_eV": {"adiabatic ionisation energy": 12.99, "adiabatic electron affinity": 3.59}}], "thresholds": [{"bond dissociation energy at 0 K": "HfCl(NMe2) → Hf(NMe2) + Cl", "eV": {"ωB97M-V": 5.24, "PBE0-D3(BJ)": 5.17, "r²SCAN-D4": 5.34, "B2GP-PLYP-D3(BJ)": 5.29, "CCSD(T)": 5.27}, "agreement": "They agree on its sign, and span 0.17 eV (3% of ωB97M-V's).", "of_which_eV": {"zero-point": -0.04, "spin–orbit": -0.15}}, {"dissociative ionisation": "e⁻ + HfCl(NMe2) → Hf(NMe2)⁺ + Cl + 2 e⁻", "eV": {"ωB97M-V": 11.13, "PBE0-D3(BJ)": 11.07, "r²SCAN-D4": 11.22, "B2GP-PLYP-D3(BJ)": 11.1, "CCSD(T)": 11.2}, "agreement": "They agree on its sign, and span 0.15 eV (1% of ωB97M-V's).", "of_which_eV": {"zero-point": -0.03, "spin–orbit": -0.05}, "dissociation_energy_of_HfCl(NMe2)⁺_into_these_in_ωB97M-V_eV": 4.49}, {"dissociative ionisation": "e⁻ + HfCl(NMe2) → Hf(NMe2) + Cl⁺ + 2 e⁻", "eV": {"ωB97M-V": 18.22, "PBE0-D3(BJ)": 18.14, "r²SCAN-D4": 18.37, "B2GP-PLYP-D3(BJ)": 18.18, "CCSD(T)": 18.18}, "agreement": "They agree on its sign, and span 0.23 eV (1% of ωB97M-V's).", "of_which_eV": {"zero-point": -0.04, "spin–orbit": -0.13}, "dissociation_energy_of_HfCl(NMe2)⁺_into_these_in_ωB97M-V_eV": 11.58}, {"dissociative attachment": "e⁻ + HfCl(NMe2) → Hf(NMe2) + Cl⁻", "eV": {"ωB97M-V": 1.65, "PBE0-D3(BJ)": 1.65, "r²SCAN-D4": 1.77, "B2GP-PLYP-D3(BJ)": 1.78, "CCSD(T)": 1.75}, "agreement": "They agree on its sign, and span 0.13 eV (8% of ωB97M-V's).", "of_which_eV": {"zero-point": -0.04, "spin–orbit": -0.11}, "dissociation_energy_of_HfCl(NMe2)⁻_into_these_in_ωB97M-V_eV": 2.21}, {"ion pair": "e⁻ + HfCl(NMe2) → Hf(NMe2)⁺ + Cl⁻ + e⁻", "eV": {"ωB97M-V": 7.55, "PBE0-D3(BJ)": 7.55, "r²SCAN-D4": 7.65, "B2GP-PLYP-D3(BJ)": 7.59, "CCSD(T)": 7.68}, "agreement": "They agree on its sign, and span 0.13 eV (2% of ωB97M-V's).", "of_which_eV": {"zero-point": -0.03, "spin–orbit": -0.01}}]}, {"parts": [{"species": "HfCl", "name": "hafnium monochloride", "spins": {"HfCl": "doublet", "HfCl⁺": "singlet", "HfCl⁻": "triplet"}, "in_ωB97M-V_eV": {"adiabatic ionisation energy": 6.98, "adiabatic electron affinity": 0.33}}, {"species": "NMe2", "name": "dimethylaminyl radical", "spins": {"NMe2": "doublet", "NMe2⁺": "singlet", "NMe2⁻": "singlet"}, "in_ωB97M-V_eV": {"adiabatic ionisation energy, to NMe2⁺ (rearranged)": 5.76, "adiabatic electron affinity": 0.47}, "notes": ["NMe2⁺ has 1 stretched or broken C–H bond (1.97 Å) and 1 new N–H contact at a bonding distance (1.02 Å).", "In the search's def2-SVP, the lowest form with the neutral's bonds is a triplet 3.2 eV higher, which may not be a minimum."]}], "thresholds": [{"bond dissociation energy at 0 K": "HfCl(NMe2) → HfCl + NMe2", "eV": {"ωB97M-V": 4.03, "PBE0-D3(BJ)": 4.0, "r²SCAN-D4": 4.07, "B2GP-PLYP-D3(BJ)": 4.24, "CCSD(T)": 4.18}, "agreement": "They agree on its sign, and span 0.24 eV (6% of ωB97M-V's).", "of_which_eV": {"zero-point": -0.12, "spin–orbit": -0.12}}, {"dissociative ionisation": "e⁻ + HfCl(NMe2) → HfCl⁺ + NMe2 + 2 e⁻", "eV": {"ωB97M-V": 11.02, "PBE0-D3(BJ)": 10.92, "r²SCAN-D4": 10.9, "B2GP-PLYP-D3(BJ)": 11.22, "CCSD(T)": 11.26}, "agreement": "They agree on its sign, and span 0.36 eV (3% of ωB97M-V's).", "of_which_eV": {"zero-point": -0.11, "spin–orbit": -0.01}, "dissociation_energy_of_HfCl(NMe2)⁺_into_these_in_ωB97M-V_eV": 4.37}, {"dissociative ionisation": "e⁻ + HfCl(NMe2) → HfCl + NMe2⁺ (rearranged) + 2 e⁻", "eV": {"ωB97M-V": 9.79, "PBE0-D3(BJ)": 9.89, "r²SCAN-D4": 10.06, "B2GP-PLYP-D3(BJ)": 9.98, "CCSD(T)": 9.92}, "agreement": "They agree on its sign, and span 0.27 eV (3% of ωB97M-V's).", "of_which_eV": {"zero-point": 0.03, "spin–orbit": -0.12}, "dissociation_energy_of_HfCl(NMe2)⁺_into_these_in_ωB97M-V_eV": 3.15}, {"dissociative attachment": "e⁻ + HfCl(NMe2) → HfCl⁻ + NMe2", "eV": {"ωB97M-V": 3.71, "PBE0-D3(BJ)": 3.49, "r²SCAN-D4": 3.47, "B2GP-PLYP-D3(BJ)": 3.88, "CCSD(T)": 3.8}, "agreement": "They agree on its sign, and span 0.41 eV (11% of ωB97M-V's).", "of_which_eV": {"zero-point": -0.13, "spin–orbit": 0.02}, "dissociation_energy_of_HfCl(NMe2)⁻_into_these_in_ωB97M-V_eV": 4.26}, {"dissociative attachment": "e⁻ + HfCl(NMe2) → HfCl + NMe2⁻", "eV": {"ωB97M-V": 3.57, "PBE0-D3(BJ)": 3.6, "r²SCAN-D4": 3.67, "B2GP-PLYP-D3(BJ)": 3.78, "CCSD(T)": 3.67}, "agreement": "They agree on its sign, and span 0.21 eV (6% of ωB97M-V's).", "of_which_eV": {"zero-point": -0.2, "spin–orbit": -0.12}, "dissociation_energy_of_HfCl(NMe2)⁻_into_these_in_ωB97M-V_eV": 4.12}, {"ion pair": "e⁻ + HfCl(NMe2) → HfCl⁻ + NMe2⁺ (rearranged) + e⁻", "eV": {"ωB97M-V": 9.46, "PBE0-D3(BJ)": 9.38, "r²SCAN-D4": 9.46, "B2GP-PLYP-D3(BJ)": 9.62, "CCSD(T)": 9.54}, "agreement": "They agree on its sign, and span 0.24 eV (3% of ωB97M-V's).", "of_which_eV": {"zero-point": 0.02, "spin–orbit": 0.02}}]}], "notes": ["In ωB97M-V the lowest dissociative ionisation here is e⁻ + HfCl(NMe2) → HfCl + NMe2⁺ (rearranged) + 2 e⁻, at 9.79 eV. It's the lowest in the other methods too.", "Of the thresholds given, the lowest whose ion keeps its own bonds is e⁻ + HfCl(NMe2) → HfCl⁺ + NMe2 + 2 e⁻, at 11.02 eV.", "In ωB97M-V the lowest dissociative attachment here is e⁻ + HfCl(NMe2) → Hf(NMe2) + Cl⁻, at 1.65 eV. It's the lowest in the other methods too."]}, "structures": [{"species": "HfCl(NMe2)", "spin": "singlet", "spins_relaxed": ["singlet", "triplet"], "starts_relaxed": {"by the learned potential": 50, "by DFT": 2}, "in_ωB97X-D3(BJ)": {"parts": [{"part": "Hf", "count": 1, "Hirshfeld_charge_e": 0.37}, {"part": "Cl", "count": 1, "distances_Å": {"Hf–Cl": 2.337}, "Hirshfeld_charge_e": -0.24}, {"part": "NMe2", "count": 1, "distances_Å": {"Hf–N": 1.987}, "Hirshfeld_charge_e": -0.13}], "angles_degrees": {"Cl–Hf–N": [134]}, "zero_point_energy_eV": 2.261, "atoms_Å": "Hf 0.000 0.000 0.000; Cl -0.821 2.057 0.744; C 2.724 -0.989 1.338; N 1.593 -1.102 0.442; C 1.605 -2.327 -0.351; H 2.745 -1.819 2.056; H 3.672 -0.995 0.784; H 2.662 -0.054 1.899; H 1.565 -3.219 0.286; H 0.729 -2.376 -1.019; H 2.493 -2.384 -0.991"}}, {"species": "HfCl(NMe2)⁺", "spin": "doublet", "⟨S²⟩_in_ωB97M-V": 0.75, "starts_relaxed": {"by the learned potential": 20, "by DFT": 2}, "in_ωB97X-D3(BJ)": {"parts": [{"part": "Hf", "count": 1, "Hirshfeld_charge_e": 0.95, "Hirshfeld_spin": 0.96}, {"part": "Cl", "count": 1, "distances_Å": {"Hf–Cl": 2.263}, "Hirshfeld_charge_e": -0.07, "Hirshfeld_spin": 0.02}, {"part": "NMe2", "count": 1, "distances_Å": {"Hf–N": 1.93}, "Hirshfeld_charge_e": 0.13, "Hirshfeld_spin": 0.02}], "angles_degrees": {"Cl–Hf–N": [110]}, "zero_point_energy_eV": 2.284, "atoms_Å": "Hf 0.000 0.000 0.000; Cl -0.679 1.995 0.826; C 2.497 0.011 1.916; N 1.632 -0.549 0.873; C 2.103 -1.845 0.351; H 2.551 -0.679 2.763; H 3.503 0.169 1.520; H 2.096 0.964 2.259; H 2.134 -2.595 1.145; H 1.425 -2.238 -0.433; H 3.088 -1.743 -0.109"}}, {"species": "HfCl(NMe2)⁻", "spin": "doublet", "⟨S²⟩_in_ωB97M-V": 0.76, "spins_relaxed": ["doublet", "quartet"], "starts_relaxed": {"by the learned potential": 40, "by DFT": 6}, "in_ωB97X-D3(BJ)": {"parts": [{"part": "Hf", "count": 1, "Hirshfeld_charge_e": -0.18, "Hirshfeld_spin": 0.97}, {"part": "Cl", "count": 1, "distances_Å": {"Hf–Cl": 2.444}, "Hirshfeld_charge_e": -0.4, "Hirshfeld_spin": 0.01}, {"part": "NMe2", "count": 1, "distances_Å": {"Hf–N": 2.074}, "Hirshfeld_charge_e": -0.42, "Hirshfeld_spin": 0.02}], "angles_degrees": {"Cl–Hf–N": [153]}, "zero_point_energy_eV": 2.211, "atoms_Å": "Hf 0.000 0.000 0.000; Cl 1.366 0.832 -1.849; C -3.147 0.097 0.643; N -1.813 -0.334 0.950; C -1.763 -1.161 2.133; H -3.143 0.724 -0.254; H -3.826 -0.755 0.454; H -3.594 0.688 1.464; H -2.376 -2.074 2.027; H -2.118 -0.626 3.032; H -0.732 -1.481 2.333"}}], "notes_on_the_results": {"doubts": ["In the reference determinant of CCSD(T), Hf(NMe2)⁺ is a mixture of spins (⟨S²⟩ is 0.42, against 0.00 for a pure singlet), which makes CCSD(T) less sure.", "In the reference determinant of B2GP-PLYP-D3(BJ), HfCl is a mixture of spins (⟨S²⟩ is 0.90, against 0.75 for a pure doublet), which makes B2GP-PLYP-D3(BJ) less sure.", "In ωB97M-V, HfCl⁺ is a mixture of spins (⟨S²⟩ is 0.39, against 0.00 for a pure singlet), and no energy is corrected for that."]}, "run_times": ["search over shapes, conformers and spins, with the learned potential OrbMol-v2 (11 atoms): 42 s on 4 vCPUs (AMD EPYC).", "ωB97X-D3(BJ) relaxations of a neutral species, with its vibrations, and its single points in four functionals and with spin–orbit coupling, and its ions at that structure, its Hartree–Fock orbitals and its dipole in small fields, in PySCF (11 atoms): 1,388 s on 8 vCPUs (AMD EPYC).", "CCSD(T) in a quadruple-zeta basis, in PySCF, 6 runs (11 atoms): 211 to 2,461 s each on 16 vCPUs (AMD EPYC).", "search over the ions' shapes, conformers and spins, with the learned potential OrbMol-v2, 3 runs (9 to 11 atoms): 39 to 78 s each on 4 vCPUs (AMD EPYC).", "ωB97X-D3(BJ) relaxations of a cation, with its vibrations, and its single points in four functionals and with spin–orbit coupling, in PySCF (11 atoms): 833 s on 8 vCPUs (AMD EPYC).", "ωB97X-D3(BJ) relaxations of an anion, with its vibrations, and its single points in four functionals and with spin–orbit coupling, in PySCF (11 atoms): 1,598 s on 8 vCPUs (AMD EPYC).", "ωB97X-D3(BJ) relaxations of a neutral species, with its vibrations, and its single points in four functionals and with spin–orbit coupling, and its ions at that structure, its Hartree–Fock orbitals and its dipole in small fields, in PySCF, 4 runs (1 to 10 atoms): 20 to 1,559 s each on 4 vCPUs (AMD EPYC).", "CCSD(T) in a quadruple-zeta basis, in PySCF, 3 runs (10 atoms): 817 to 1,065 s each on 8 vCPUs (AMD EPYC, Intel Xeon).", "ωB97X-D3(BJ) relaxations of a cation, with its vibrations, and its single points in four functionals and with spin–orbit coupling, in PySCF, 4 runs (1 to 10 atoms): 14 to 953 s each on 4 vCPUs (AMD EPYC, Intel Xeon).", "ωB97X-D3(BJ) relaxations of an anion, in PySCF (10 atoms): 1,849 s on 4 vCPUs (AMD EPYC).", "CCSD(T) in a quadruple-zeta basis, in PySCF, 9 runs (1 to 9 atoms): 6 to 250 s each on 4 vCPUs (AMD EPYC, Intel Xeon).", "ωB97X-D3(BJ) relaxations of an anion, with its vibrations, and its single points in four functionals and with spin–orbit coupling, in PySCF, 3 runs (1 to 9 atoms): 13 to 401 s each on 4 vCPUs (AMD EPYC).", "a repeat of a neutral's Hartree–Fock orbitals, in PySCF (11 atoms): 13 s on 16 vCPUs (Intel Xeon).", "a repeat of two charges' ωB97M-V single points, for the orbital between them, in PySCF (11 atoms): 131 s on 8 vCPUs (Intel Xeon)."]}